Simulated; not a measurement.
{"formula": "Cu2CdGeSe2S2", "space_group": "C2", "property": "elastic stiffness", "method": {"name": "r²SCAN, from the stresses under strains of about 1% with the atoms relaxed, at 0 K", "program": "dft", "known_error": "In our tests of r²SCAN on semiconductors and insulators without moments, the bulk modulus was typically 6% from the measured one (167 crystals), and the shear modulus 4%, mostly too high (57)."}, "notes": ["The constants are the independent ones, in Voigt's notation, with x along a and y in the plane of a and b.", "The first three moduli are a polycrystal's, as Hill's means of Reuss's and Voigt's bounds, and they give the sound speeds and the Debye temperature. The hydrostatic bulk modulus is a single crystal's, in the limit of zero pressure. The minimum conductivity is Cahill's estimate of what vibrations alone would carry in the same solid fully disordered, at high temperature, and isn't the crystal's.", "An elastically stable crystal can still have unstable vibrations.", "The remaining notes are on the crystal's structure and ground state.", "r²SCAN puts Cu's and Ag's filled d levels too high, so such a compound's gap is typically 0.6 to 1.1 eV too narrow, and can close."], "structure": {"cell": {"a": 12.092, "b": 5.626, "c": 5.64, "beta": 117.02}, "sites": [["Cu", "4c", 0.2505, 0, 0.2798], ["Cd", "2a", 0, 0.4955, 0], ["Ge", "2b", 0, 0.015, 0.5], ["Se", "4c", 0.1381, 0.7775, 0.8663], ["S", "4c", 0.1313, 0.2344, 0.4021]], "relaxed_in": "r²SCAN", "starting_structure": "a calculated one from the Open Quantum Materials Database"}, "values": {"bulk_modulus_GPa": 70.2, "shear_modulus_GPa": 27.2, "young_modulus_GPa": 72.4, "poisson_ratio": 0.33, "elastically_stable": true, "elastic_constants_GPa": {"C11": 103, "C12": 59.3, "C13": 44.6, "C22": 94.8, "C23": 60.8, "C33": 106, "C44": 38.5, "C55": 23.5, "C66": 39.0, "C15": -11.6, "C25": -0.7, "C35": 7.4, "C46": -1.0}, "density_g_per_cm3": 5.19, "hydrostatic_bulk_modulus_GPa": 70.1, "bulk_modulus_bounds_GPa": [70.1, 70.4], "shear_modulus_bounds_GPa": [25.0, 29.5], "universal_anisotropy_index": 0.9, "bulk_over_shear_modulus": 2.58, "young_moduli_along_x_y_z_GPa": [59.3, 46.4, 62.2], "linear_compressibilities_along_x_y_z_per_TPa": [5.4, 4.17, 4.7], "longitudinal_sound_speed_km_per_s": 4.53, "transverse_sound_speed_km_per_s": 2.29, "mean_sound_speed_km_per_s": 2.57, "debye_temperature_K": 276, "minimum_lattice_thermal_conductivity_W_per_m_K": 0.66}, "ground_state": {"method": "r²SCAN", "program": "dft", "energy_above_hull_meV_per_atom": 12, "magnetic_order": "none"}, "run_times": {"this_property": ["r²SCAN relaxation in a fixed cell for the elastic constants, 8 runs (8 atoms, 12×12×12 k-mesh): from 4.1 min to 8.7 min (both of those: 6 steps) on 16 vCPUs (AMD EPYC), summing to 47 min."]}}